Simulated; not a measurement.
{"material": "amorphous SiO₂/largely crystalline HfO₂ with an oxide layer of 75% Li and 25% W", "family": "dipole layers between amorphous silica and largely crystalline hafnia", "design": {"dopant": "Li", "codopant": "W", "share": 25}, "added_cations_1e14_per_cm2": {"Li": 5.44, "W": 1.81}, "method": "Learned potentials made this structure. NEP89 quenched the two films, and PET-MAD relaxed them, and then, with every mass set to 25 u, melted the middle of the stack at 5000 K, held it at 3200 K for 4.5 ps, cooled it to 1400 K in 9 ps and then to 100 K, and relaxed it. r²SCAN at 500 eV (PAW, Γ point, dipole correction) then relaxed it for up to 12 steps, towards 0.12 eV/Å. Atoms tagged 0 stayed where the potentials put them, and those tagged 2 moved as one body. The undoped stacks' and crystalline oxides' values were calculated beforehand in the DFT code, with the same PAW files. A threshold shift is the vacuum step of a blank, which is the same stack with a layer of HfO₂, less this stack's.", "check_against_measurements": "This method missed its check: for six elements, differences between mean shifts were 0.32 V off, where 0.25 was allowed and predicting no change gives 0.44. That supports a large change's direction, and not its size. The other quantities are unchecked. No measured shift was compared for Li. No measured shift was compared for W.", "limits": "There is no silicon channel, gate metal or fixed charge, and the layer was put at the interface by hand. The potentials have no explicit long-range electrostatics. PET-MAD's energies favour large dipoles more than r²SCAN's do, so it probably exaggerates differences between layers. The slab's free faces can set its gap. The melt's height is fixed by an assumed volume for each oxide, which the added thickness mostly repeats.", "note": "This is one small glass. Its step scatters from glass to glass by 0.6 to 1.2 V, depending on the layer, so only the mean of many is a prediction. A state's shares are as the DFT code divides it among the atoms, and another division would give other shares.", "zero_of_the_shifts": "The blank only adds HfO₂ to HfO₂, which should shift nothing, yet its vacuum step lies 0.26 ± 0.05 V from that of the stack with no layer, for an unknown cause. So the zero of these shifts is unsure by about that much, and those from the blank were mostly more negative than the measured ones.", "threshold_shift_of_all_cells_V": {"mean": -0.741, "standard_error": 0.079, "cells": 127, "mean_from_the_stack_with_no_layer": -0.474}, "r2SCAN": {"vacuum_step_hafnia_less_silica_eV": 0.144, "slab_gap_eV": 2.803, "highest_filled_state_shares": {"Si": 0.0, "O": 0.95, "Hf": 0.05, "W": 0.0, "Li": 0.0}, "lowest_empty_state_shares": {"Si": 0.01, "O": 0.4, "Hf": 0.13, "W": 0.45, "Li": 0.01}, "threshold_shift_V": -1.923, "largest_force_left_eV_per_angstrom": 1.153, "dopants": {"Li": {"effective_coordination_number": 2.95, "oxygen_bond_angstrom": 1.932, "share_of_its_oxygens_on_Si": 0.41, "share_of_its_oxygens_on_Hf": 0.59}, "W": {"effective_coordination_number": 4.68, "oxygen_bond_angstrom": 1.83, "share_of_its_oxygens_on_Si": 0.4, "share_of_its_oxygens_on_Hf": 0.5}}, "Si_O_Si_bridges": 44, "oxygens_on_one_Si": 8, "O_O_bonds": 0}, "structure_from_the_learned_potentials": {"cell_angstrom": [10.5, 10.5, 28.0], "elements": "Si O O Si O O O O O O O O O O Si O O O O Si O Si O Si O O O Si O O Si O Si Si O O O O O Si O O Si Si Si Si Si O O O O O O Si Si O O O Si Si Si Si O O O O O O Si Si O O O O O Hf O O Hf Hf O O O Hf Hf O Hf O Hf O O Hf O O O O O O O O O O Hf Hf O Hf O Hf Hf Hf O O Hf O O O O O O O O Hf O O O O O O Hf O O Hf O Hf Hf O Hf O Hf Hf Hf O O O W O Li O O O O O O Li Li Li W Li Li O O", "tags": "01100000110010110111111101010010011001101110101111100110110000110000011012222112121222122211122222122121112111112111221112112121122211112221212211111111111111111", "positions_angstrom": [[5.218, 5.362, 7.832], [9.792, 5.852, 9.857], [8.072, 3.928, 9.154], [4.324, 3.213, 5.943], [1.137, 1.319, 5.759], [6.629, 0.207, 5.962], [0.399, 10.289, 7.913], [4.559, 6.758, 7.273], [1.79, 4.274, 9.827], [3.52, 1.642, 12.431], [2.836, 3.386, 5.302], [2.194, 7.564, 6.489], [0.708, 8.178, 9.922], [7.838, 1.337, 8.079], [1.271, 2.865, 9.168], [7.846, 6.732, 8.423], [4.456, 1.588, 6.072], [8.84, 9.032, 9.368], [3.479, 5.09, 12.027], [10.329, 0.616, 13.512], [5.371, 5.675, 9.466], [4.779, 9.462, 9.129], [4.527, 10.16, 10.565], [7.544, 0.734, 11.867], [0.028, 6.51, 5.341], [0.974, 0.698, 12.318], [10.154, 7.907, 7.494], [0.122, 6.887, 10.749], [5.563, 3.87, 5.067], [4.366, 4.037, 7.366], [2.034, 1.792, 11.762], [4.326, 9.26, 6.121], [7.028, 4.199, 5.769], [8.71, 5.396, 8.737], [1.13, 5.974, 11.646], [3.38, 8.829, 8.485], [7.637, 2.713, 5.977], [6.145, 8.602, 8.968], [6.378, 1.566, 12.635], [1.472, 2.885, 6.038], [5.083, 2.774, 10.613], [7.274, 7.135, 10.767], [5.223, 9.32, 11.863], [0.607, 7.782, 6.171], [2.097, 4.652, 11.414], [0.201, 0.11, 6.292], [7.576, 7.978, 9.407], [4.873, 7.806, 11.244], [0.16, 1.807, 14.554], [8.817, 0.814, 12.883], [4.601, 9.544, 13.291], [1.792, 2.91, 7.629], [9.182, 0.542, 5.981], [5.769, 6.475, 10.877], [8.524, 2.337, 9.231], [9.522, 5.233, 7.39], [8.055, 1.545, 10.557], [2.077, 1.736, 10.095], [10.381, 8.952, 8.726], [7.81, 1.194, 6.477], [5.103, 0.162, 6.514], [3.623, 8.076, 7.06], [10.177, 2.477, 9.179], [6.842, 9.767, 11.663], [5.194, 0.178, 8.121], [0.514, 9.245, 5.457], [6.644, 5.122, 7.064], [0.252, 3.848, 5.565], [9.777, 5.136, 5.803], [5.026, 2.397, 12.116], [1.522, 3.298, 12.166], [8.309, 4.967, 5.081], [8.404, 5.074, 17.114], [5.388, 8.425, 21.108], [5.39, 5.706, 20.924], [1.892, 6.96, 22.505], [1.891, 5.707, 20.924], [6.055, 5.51, 14.969], [0.251, 8.908, 16.06], [5.386, 1.705, 22.497], [8.319, 2.753, 15.802], [3.637, 0.412, 22.862], [6.167, 6.824, 17.599], [7.138, 9.543, 21.394], [0.139, 4.298, 21.411], [1.886, 3.18, 21.115], [3.516, 2.939, 17.146], [7.135, 2.852, 22.931], [8.885, 1.705, 22.499], [8.888, 3.183, 21.118], [1.66, 7.966, 14.966], [3.369, 8.391, 17.652], [3.737, 6.848, 18.824], [7.137, 8.107, 22.927], [1.882, 0.456, 20.91], [8.892, 5.711, 20.93], [8.885, 0.458, 20.91], [1.89, 8.427, 21.107], [0.093, 10.126, 19.286], [0.136, 2.852, 22.933], [5.387, 0.454, 20.909], [3.798, 1.524, 18.597], [3.638, 4.295, 21.404], [1.928, 5.522, 18.751], [3.501, 9.598, 19.26], [5.384, 0.166, 18.645], [3.64, 8.108, 22.926], [1.902, 0.539, 18.764], [7.632, 6.598, 16.311], [2.096, 6.004, 15.402], [7.157, 9.722, 19.26], [7.069, 4.428, 19.284], [5.389, 6.959, 22.506], [6.764, 1.394, 17.974], [1.722, 7.018, 17.266], [3.563, 4.337, 19.238], [7.135, 0.41, 22.866], [3.642, 5.664, 22.878], [9.17, 7.844, 16.583], [3.882, 1.753, 15.727], [8.887, 4.5, 12.718], [3.639, 9.543, 21.39], [5.37, 3.934, 17.328], [8.263, 6.683, 14.278], [7.139, 5.664, 22.884], [1.424, 2.046, 17.536], [8.889, 8.43, 21.116], [0.257, 4.698, 19.287], [7.37, 3.293, 17.509], [5.389, 3.179, 21.112], [0.146, 5.664, 22.887], [1.885, 1.705, 22.498], [1.835, 9.701, 17.236], [5.33, 5.464, 18.788], [8.754, 0.407, 18.771], [9.109, 2.341, 18.319], [0.14, 9.545, 21.392], [0.134, 0.41, 22.867], [8.891, 6.962, 22.512], [10.12, 2.07, 16.457], [7.138, 4.297, 21.409], [2.179, 4.562, 16.948], [3.636, 2.853, 22.927], [0.143, 8.108, 22.926], [4.765, 5.263, 13.763], [0.369, 5.513, 14.446], [4.323, 1.696, 9.444], [3.777, 6.757, 14.326], [4.88, 9.535, 17.033], [10.33, 9.726, 14.301], [5.883, 5.679, 12.278], [9.672, 0.193, 16.872], [9.698, 7.351, 12.026], [4.61, 0.122, 15.098], [3.126, 8.424, 13.747], [8.99, 5.263, 19.056], [9.533, 5.981, 13.307], [7.893, 2.721, 13.951], [3.402, 2.64, 14.216], [3.307, 4.438, 14.74], [5.09, 3.412, 13.397]]}, "structure_after_r2SCAN": {"cell_angstrom": [10.5, 10.5, 28.0], "elements": "Si O O Si O O O O O O O O O O Si O O O O Si O Si O Si O O O Si O O Si O Si Si O O O O O Si O O Si Si Si Si Si O O O O O O Si Si O O O Si Si Si Si O O O O O O Si Si O O O O O Hf O O Hf Hf O O O Hf Hf O Hf O Hf O O Hf O O O O O O O O O O Hf Hf O Hf O Hf Hf Hf O O Hf O O O O O O O O Hf O O O O O O Hf O O Hf O Hf Hf O Hf O Hf Hf Hf O O O W O Li O O O O O O Li Li Li W Li Li O O", "tags": "01100000110010110111111101010010011001101110101111100110110000110000011012222112121222122211122222122121112111112111221112112121122211112221212211111111111111111", "positions_angstrom": [[5.218, 5.362, 7.832], [9.76, 5.89, 9.864], [8.06, 3.954, 9.146], [4.324, 3.213, 5.943], [1.137, 1.319, 5.759], [6.629, 0.207, 5.962], [0.399, 10.289, 7.913], [4.559, 6.758, 7.273], [1.656, 4.277, 9.753], [3.454, 1.703, 12.391], [2.836, 3.386, 5.302], [2.194, 7.564, 6.489], [0.743, 8.197, 9.888], [7.838, 1.337, 8.079], [1.206, 2.842, 9.142], [7.834, 6.749, 8.423], [4.456, 1.588, 6.072], [8.842, 9.031, 9.368], [3.415, 4.937, 11.854], [10.244, 0.428, 13.458], [5.363, 5.68, 9.444], [4.772, 9.464, 9.122], [4.422, 10.217, 10.508], [7.48, 0.73, 11.825], [0.028, 6.51, 5.341], [0.979, 0.641, 12.352], [10.154, 7.907, 7.494], [0.14, 6.913, 10.721], [5.563, 3.87, 5.067], [4.366, 4.037, 7.366], [1.953, 1.785, 11.752], [4.326, 9.26, 6.121], [7.028, 4.199, 5.769], [8.702, 5.414, 8.734], [1.16, 6.018, 11.59], [3.38, 8.829, 8.485], [7.637, 2.713, 5.977], [6.144, 8.617, 8.942], [6.368, 1.611, 12.648], [1.472, 2.885, 6.038], [5.098, 2.738, 10.599], [7.232, 7.158, 10.772], [5.123, 9.378, 11.798], [0.607, 7.782, 6.171], [1.983, 4.629, 11.322], [0.201, 0.11, 6.292], [7.565, 7.995, 9.408], [4.817, 7.871, 11.131], [-0.172, 1.667, 14.471], [8.81, 0.418, 12.676], [4.527, 9.632, 13.221], [1.792, 2.91, 7.629], [9.182, 0.542, 5.981], [5.709, 6.52, 10.833], [8.481, 2.356, 9.226], [9.522, 5.233, 7.39], [7.998, 1.629, 10.57], [2.006, 1.725, 10.081], [10.381, 8.952, 8.726], [7.81, 1.194, 6.477], [5.103, 0.162, 6.514], [3.623, 8.076, 7.06], [10.128, 2.442, 9.119], [6.714, 9.811, 11.547], [5.194, 0.178, 8.121], [0.514, 9.245, 5.457], [6.644, 5.122, 7.064], [0.252, 3.848, 5.565], [9.777, 5.136, 5.803], [4.984, 2.422, 12.116], [1.381, 3.29, 12.097], [8.309, 4.967, 5.081], [7.828, 5.186, 16.855], [4.708, 8.53, 20.846], [4.709, 5.811, 20.661], [1.211, 7.065, 22.243], [1.21, 5.812, 20.661], [5.671, 5.657, 14.836], [-0.271, 8.91, 16.147], [4.706, 1.81, 22.234], [7.801, 2.87, 15.566], [2.956, 0.517, 22.599], [5.667, 6.964, 17.496], [6.457, 9.647, 21.132], [-0.542, 4.402, 21.149], [1.205, 3.285, 20.852], [2.9, 3.086, 17.0], [6.454, 2.957, 22.669], [8.204, 1.81, 22.237], [8.207, 3.288, 20.856], [2.088, 8.213, 15.337], [2.707, 8.613, 17.219], [3.071, 6.925, 18.206], [6.457, 8.211, 22.665], [1.201, 0.561, 20.648], [8.212, 5.816, 20.667], [8.204, 0.563, 20.648], [1.21, 8.532, 20.845], [-0.558, 10.195, 19.021], [-0.545, 2.956, 22.67], [4.706, 0.559, 20.647], [3.163, 1.702, 18.441], [2.957, 4.4, 21.141], [1.189, 5.717, 18.506], [2.854, 9.742, 18.997], [4.734, 0.298, 18.438], [2.959, 8.213, 22.664], [1.295, 0.742, 18.587], [7.052, 6.764, 16.164], [1.79, 6.178, 15.237], [6.478, 9.825, 19.008], [6.431, 4.507, 19.021], [4.708, 7.063, 22.244], [6.106, 1.516, 17.705], [0.637, 7.258, 17.169], [2.876, 4.497, 18.993], [6.454, 0.515, 22.604], [2.961, 5.768, 22.616], [8.492, 8.069, 16.574], [3.398, 1.879, 15.628], [8.47, 4.886, 12.772], [2.958, 9.648, 21.128], [4.754, 4.074, 17.09], [7.719, 7.258, 14.089], [6.458, 5.768, 22.622], [0.812, 2.262, 17.337], [8.208, 8.534, 20.854], [-0.418, 4.787, 19.012], [6.772, 3.395, 17.284], [4.708, 3.284, 20.85], [-0.534, 5.769, 22.624], [1.204, 1.81, 22.236], [1.2, 9.998, 17.04], [4.677, 5.582, 18.531], [8.102, 0.456, 18.513], [8.483, 2.362, 18.076], [-0.541, 9.65, 21.13], [-0.547, 0.515, 22.605], [8.21, 7.067, 22.25], [9.536, 2.1, 16.242], [6.457, 4.402, 21.146], [1.659, 4.82, 16.692], [2.955, 2.957, 22.665], [-0.538, 8.213, 22.663], [4.431, 5.356, 13.576], [-0.064, 6.141, 14.396], [4.261, 1.616, 9.536], [3.456, 6.84, 13.852], [4.304, 9.714, 16.784], [10.346, 9.499, 14.223], [5.736, 5.71, 12.208], [9.062, 0.2, 16.608], [9.658, 7.522, 11.899], [4.302, 0.273, 15.081], [3.061, 8.655, 13.737], [8.326, 5.4, 18.807], [9.033, 6.421, 13.277], [7.044, 3.175, 13.896], [3.225, 2.76, 14.096], [2.939, 4.573, 14.523], [5.009, 3.46, 13.393]]}, "run_times": ["melt and quench of 2 cells with the learned potential PET-MAD, 64 runs (161 atoms): 2,930 to 5,419 s each on 4 vCPUs (AMD EPYC, Intel Xeon).", "r²SCAN relaxation, 127 runs (161 atoms): 95 to 744 s each on 16 vCPUs (AMD EPYC, Intel Xeon).", "HSE06 single point, 4 runs (161 atoms): 447 to 603 s each on 16 vCPUs (AMD EPYC, Intel Xeon)."]}